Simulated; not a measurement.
{"formula": "Cu2Au4Al", "space_group": "I4/mmm", "property": "Bader charges", "method": {"name": "r²SCAN, with Bader's analysis of the density", "program": "our DFT code", "known_error": "In our tests on over 100 crystals, our DFT code's and VASP's mean charges of an element differed by 0.01 e in the median, and by about 0.3 e at most, in perchlorates, where our DFT code's match a calculation with all the electrons."}, "notes": ["A Bader charge is not an oxidation state: in a salt it's usually smaller, and in an alloy it also counts how the atoms share the space.", "Our own script averages the atoms' charges, and gives any maximum of the density on a bond between two like atoms of a non-metal or metalloid to those atoms.", "Electrons between the atoms, as in an electride, count as an atom's unless the density has a maximum there.", "The values leave out spin–orbit coupling."], "structure": {"cell": {"a": 5.76, "c": 6.907}, "sites": [["Cu", "4c", 0, 0.5, 0], ["Au", "8f", 0.25, 0.25, 0.25], ["Al", "2a", 0, 0, 0]], "relaxed_in": "r²SCAN", "starting_structure": "a calculated one from the Alexandria database"}, "values": {"mean_charges_e": {"Cu": 0.33, "Au": -0.65, "Al": 1.95}, "mean_basin_volumes_Å3": {"Cu": 11.5, "Au": 21.4, "Al": 6.1}}, "ground_state": {"method": "r²SCAN", "program": "our DFT code", "energy_above_hull_meV_per_atom": 22, "magnetic_order": "none"}, "run_times": {"this_property": ["Our DFT code, r²SCAN single point with Bader charges (7 atoms, 9×9×9 k-mesh): 22 s on 4 vCPUs (AMD EPYC)."]}}